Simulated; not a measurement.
{"formula": "Ra3Cm2MoO9", "space_group": "P-3m1", "property": "relaxed structure and formation energy", "method": {"name": "r²SCAN", "program": "dft", "known_error": "On compounds of Pa to Cm in our tests, with or without rVV10, it missed over 50 measured formation enthalpies by 0.07 to 0.08 eV per atom and 147 volumes by 2.2% on average."}, "notes": ["DFT took every step of the relaxation. No distortion of lower symmetry was looked for, except any that an order of spins or orbitals brings, so the crystal may be unstable against one.", "The values with spin–orbit coupling rest on a further run, with no atom moved and the spins started along c. All the others leave it out. With Pa to Cm we haven't tested the coupling's effect on the formation energy against measurement, and it can differ much between functionals and between programs.", "The hull is built from a list of measured and predicted phases of these elements, in the same method. Most of those were relaxed by a learned potential and then loosely by DFT, which in a few left the potential's cell as it was.", "In our tests the cohesive energies of 22 transition metals missed by 0.4 eV per atom on average, and a compound carries its elements' errors in proportion.", "In our tests the cohesive energies of Th to Cm missed by up to 1 eV per atom.", "The density takes Cm's mass number as 247.", "A label such as Ra1 counts that element's sites, in the structure's order.", "The formation energy is relative to bcc Ra, antiferromagnetic distorted double hcp Cm, bcc Mo and O₂ molecules.", "Our list of phases has no other structure of this formula, so none was compared.", "Nearly all the compounds of Cm and Ra from which the hull is built are copies of like elements' compounds, so a missing competing phase is likelier than usual.", "Radium and curium have no stable isotopes, so this crystal is radioactive.", "The gap in r²SCAN is typically 20 to 30% too narrow, by our tests.", "With spin–orbit coupling a gap in r²SCAN is usually too narrow, so it needn't be nearer the real one than the gap without.", "r²SCAN can choose the wrong magnetic order, or give one to a crystal that really has none."], "structure": {"cell": {"a": 6.201, "c": 7.566}, "sites": [["Ra", "1a", 0, 0, 0], ["Ra", "2d", "1/3", "2/3", 0.3241], ["Cm", "2d", "1/3", "2/3", 0.8257], ["Mo", "1b", 0, 0, 0.5], ["O", "3e", 0.5, 0, 0], ["O", "6i", 0.1477, 0.8523, 0.6462]], "relaxed_in": "r²SCAN", "before_relaxation": {"source": "a guess, made by putting other elements into another crystal's structure, with its cell estimated from like compounds, by learned potentials and a fit to DFT's volumes", "space_group": "P-3m1", "cell": {"a": 6.21, "c": 7.573}, "sites": [["Ra", "1a", 0, 0, 0], ["Ra", "2d", "1/3", "2/3", 0.311], ["Cm", "2d", "1/3", "2/3", 0.8238], ["Mo", "1b", 0, 0, 0.5], ["O", "3e", 0.5, 0, 0], ["O", "6i", 0.1484, 0.8516, 0.6476]]}}, "values": {"formation_energy_eV_per_atom": -2.979, "energy_above_hull_meV_per_atom": 0, "cohesive_energy_eV_per_atom": 5.86, "band_gap_eV": 1.29, "gap_is_direct": false, "least_direct_gap_eV": 1.31, "density_g_per_cm3": 9.31, "volume_Å3_per_atom": 16.8, "magnetic_order": "antiferromagnetic", "kind_of_order_is_decided_in_this_method": true, "net_moment_μB_per_formula_unit": 0.0, "formation_energy_with_spin_orbit_eV_per_atom": -2.974, "band_gap_with_spin_orbit_eV": 0.86, "dimensions_of_bonding": 3, "is_polar": false, "nearest_neighbours_Å": {"Mo–O": 1.93, "Cm–O": 2.22, "Ra–O": 3.04}, "neighbours": {"Ra1": "12 O (6 at 3.10 and 6 at 3.11 Å) [RaO₁₂ cuboctahedron]", "Ra2": "12 O (3 at 3.04, 6 at 3.12 and 3 at 3.15 Å) [RaO₁₂ cuboctahedron]", "Cm": "6 O (3 at 2.22 and 3 at 2.41 Å) [CmO₆ octahedron]", "Mo": "6 O at 1.93 Å [MoO₆ octahedron]", "O1": "2 Cm at 2.22 Å (180° apart) and 4 Ra (2 at 3.04 and 2 at 3.10 Å)", "O2": "1 Mo at 1.93 Å, 1 Cm at 2.41 Å and 4 Ra (1 at 3.11, 2 at 3.12 and 1 at 3.15 Å)"}, "shortest_distances_of_other_pairs_Å": {"Ra–Cm": 3.76, "Ra–Mo": 3.78}, "lowest_mixture_of_other_formulas": [{"formula": "RaCm2O4", "space_group": "Pnma", "share_of_atoms": 0.467, "formation_energy_eV_per_atom": -3.251, "structure_is_by_analogy": true}, {"formula": "Ra3Mo2O9", "space_group": "R-3c", "share_of_atoms": 0.467, "formation_energy_eV_per_atom": -2.732, "structure_is_by_analogy": true}, {"formula": "RaO", "space_group": "Fm-3m", "share_of_atoms": 0.067, "formation_energy_eV_per_atom": -2.527, "structure_is_by_analogy": true}], "energy_above_that_mixture_meV_per_atom": -19}, "notes_on_the_results": {"notes": ["Through its 12 O, Ra1 shares faces with 6 Ra, 6 Cm and 2 Mo, and corners with 12 Ra. Through its 12 O, Ra2 shares faces with 6 Ra, 5 Cm and 3 Mo, and corners with 12 Ra. Through its 6 O, Cm shares faces with 8 Ra, and corners with 3 Cm (Cm–O–Cm 180°) and 3 Mo. Through its 6 O, Mo shares faces with 8 Ra, and corners with 6 Cm.", "The relaxed crystal is itself among the listed phases, one built by analogy with a form of Ba₃Lu₂MoO₉.", "The band gap is indirect, from Γ to L. The least direct gap lies at L."]}, "run_times": {"relaxation_and_ground_state": ["r²SCAN single point, 7 runs (spin-polarised): from 19 s (15 atoms, 36 k-points) to 64 s (15 atoms, 144 k-points) on 4 vCPUs (AMD EPYC), summing to 3.6 min.", "r²SCAN single point, 4 runs (30 atoms, 32 k-points, spin-polarised, light settings): 20 to 42 s each on 16 vCPUs (AMD EPYC), summing to 1.8 min.", "r²SCAN relaxation (15 atoms, 100 k-points, spin-polarised, 8 steps): 50 s on 16 vCPUs (AMD EPYC).", "r²SCAN single point with band energies, 2 runs (15 atoms, 144 k-points, spin-polarised): 22 s (bands at 9 k-points) and 28 s (bands at 38 k-points) on 16 vCPUs (AMD EPYC).", "r²SCAN single point with band energies (15 atoms, 36 k-points, bands at 6 k-points, spin-polarised): 27 s on 4 vCPUs (AMD EPYC).", "r²SCAN+SOC single point with band energies, 2 runs (15 atoms, 36 k-points): 47 s (bands at 6 k-points) and 4.1 min (with a search for the band edges over many further k-points) on 16 vCPUs (AMD EPYC).", "Together these used 2.5 vCPU-hours."]}}